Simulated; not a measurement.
{"formula": "CaGaF5", "space_group": "P2_12_12_1", "property": "spin–orbit splittings at the band edges", "method": {"name": "r²SCAN with spin–orbit coupling", "program": "dft", "known_error": "In our tests on 11 semiconductors with no atom heavier than tellurium, r²SCAN's split-off energies were typically 5% under the measured ones (in Carrier and Wei, arXiv:cond-mat/0403409), while its gaps are usually too narrow, and its spin splittings have had only one test against measurement (Sakano et al., arXiv:1205.3005)."}, "notes": ["The bands, and so the gap, were made self-consistent with spin–orbit coupling, with no atom moved.", "Coordinates of k are in the reciprocal axes of the conventional cell.", "The remaining notes are on the crystal's structure and ground state.", "The gap of a halide in r²SCAN is typically 25 to 35% too narrow, by our tests."], "caution": "The crystal's structure or ground state is in some doubt; see the notes after the results.", "structure": {"cell": {"a": 4.821, "b": 5.352, "c": 13.74}, "sites": [["Ca", "4a", 0.2532, 0.1426, 0.1665], ["Ga", "4a", 0.1883, 0.1705, 0.407], ["F", "4a", 0.0119, 0.3893, 0.069], ["F", "4a", 0.0297, 0.755, 0.2056], ["F", "4a", 0.0628, 1.0008, 0.8226], ["F", "4a", 0.1026, 0.8725, 0.0244], ["F", "4a", 0.1378, 0.5307, 0.8827]], "relaxed_in": "r²SCAN", "starting_structure": "a guess, made by putting other elements into another crystal's structure, and relaxing or resizing it with learned potentials"}, "values": {"r²SCAN_gap_without_the_coupling_eV": 6.96, "r²SCAN_gap_with_the_coupling_eV": 6.96, "valence_top_at": "near k = (0.08, 0, 0)", "conduction_bottom_at": "Γ", "valence_spin_splitting_meV": 0, "conduction_spin_splitting_meV": 0, "conduction_spin_splitting_coefficient_α_eV_Å": "under 0.05"}, "ground_state": {"method": "r²SCAN", "program": "dft", "energy_above_hull_meV_per_atom": 20, "magnetic_order": "none"}, "notes_on_the_results": {"notes": ["Without the coupling, neither edge is a threefold level that lies clear of the other bands, so no split-off energy is given.", "Spins at the valence edge: the band's two branches lie within 1 meV of each other. The edge lies 0.109 Å⁻¹ from Γ, where time reversal makes them meet, and 8.6 meV higher than the band there. That is more than the splitting, so the edge has been moved by something else, and no linear coefficient describes it.", "Spins at the conduction edge: the band's two branches lie within 1 meV of each other. Near Γ they have no splitting that is linear in k, or one with a coefficient under 0.05 eV Å.", "The remaining notes are on the crystal's structure and ground state.", "The crystal lies 20 meV per atom above another structure of this formula, one built by analogy in space group C2/c."]}, "run_times": {"this_property": ["r²SCAN+SOC single point with band energies (28 atoms, 32 k-points, with a search for the band edges over many further k-points): 1.9 min on 16 vCPUs (AMD EPYC)."]}}